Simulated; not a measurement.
{"formula": "HfNiAl2", "space_group": "Cmcm", "property": "relaxed structure and formation energy", "method": {"name": "r²SCAN", "program": "dft", "known_error": "On alloys and other crystals with few anions or none in our tests, it missed measured formation enthalpies by 0.05 eV per atom and volumes by 1.5% on average. Its competing phases and elements may have used any of our builds. Put on one zero, their energies agreed within 0.13 meV per atom in nine of ten, but about one magnetic run in fifty ended in another state."}, "notes": ["A learned potential took the relaxation's first steps, and DFT finished it. No distortion of lower symmetry was looked for, except any that an order of spins or orbitals brings, so the crystal may be unstable against one.", "The values with spin–orbit coupling rest on a further run, with no atom moved. All the others leave it out.", "The hull is built from a list of measured and predicted phases of these elements, in the same method. Most of those were relaxed by a learned potential and then loosely by DFT, which in a few left the potential's cell as it was.", "In our tests the cohesive energies of 22 transition metals missed by 0.4 eV per atom on average, and a compound carries its elements' errors in proportion.", "The states at the Fermi level are averaged over about 0.1 eV.", "The formation energy is relative to hcp Hf, ferromagnetic fcc Ni and fcc Al.", "Our list of phases has no other structure of this formula, so none was compared."], "values": {"formation_energy_eV_per_atom": -0.629, "energy_above_hull_meV_per_atom": 19, "cohesive_energy_eV_per_atom": 5.18, "band_gap_eV": 0.0, "states_at_fermi_level_per_eV_per_atom": 0.34, "unenhanced_sommerfeld_coefficient_mJ_per_K2_per_mol_of_atoms": 0.79, "density_g_per_cm3": 7.89, "volume_Å3_per_atom": 15.31, "magnetic_order": "none", "formation_energy_with_spin_orbit_eV_per_atom": -0.629, "band_gap_with_spin_orbit_eV": 0.0, "states_at_fermi_level_with_spin_orbit_per_eV_per_atom": 0.34, "dimensions_of_bonding": 3, "is_polar": false, "nearest_neighbours_Å": {"Ni–Al": 2.39, "Hf–Ni": 2.6}, "neighbours": {"Hf": "3 Ni (1 at 2.60 and 2 at 2.92 Å), 10 Al (4 at 2.88, 2 at 3.04 and 4 at 3.09 Å) and 2 Hf at 3.46 Å", "Ni": "6 Al (2 at 2.39 and 4 at 2.47 Å) and 3 Hf (1 at 2.60 and 2 at 2.92 Å)", "Al": "3 Ni (1 at 2.39 and 2 at 2.47 Å), 4 Al (1 at 2.58, 1 at 2.75 and 2 at 2.94 Å) and 5 Hf (2 at 2.88, 1 at 3.04 and 2 at 3.09 Å)"}, "shortest_distances_of_other_pairs_Å": {"Ni–Ni": 3.88}, "lowest_mixture_of_other_formulas": [{"formula": "Hf6Ni7Al16", "space_group": "Fm-3m", "share_of_atoms": 0.659, "formation_energy_eV_per_atom": -0.652, "structure_is_by_analogy": true}, {"formula": "HfNiAl", "space_group": "P-62m", "share_of_atoms": 0.25, "formation_energy_eV_per_atom": -0.674, "structure_is_from": "the Materials Project"}, {"formula": "Hf4NiAl7", "space_group": "Pm", "share_of_atoms": 0.091, "formation_energy_eV_per_atom": -0.561, "structure_is_from": "our own calculations"}], "energy_above_that_mixture_meV_per_atom": 19}, "structure": {"cell": {"a": 4.02, "b": 9.442, "c": 6.454}, "sites": [["Hf", "4c", 0, 0.0665, 0.25], ["Ni", "4c", 0, 0.7908, 0.25], ["Al", "8f", 0, 0.3584, 0.05]], "relaxed_in": "r²SCAN", "before_relaxation": {"source": "a calculated one from the Alexandria database", "space_group": "Cmcm", "cell": {"a": 4.044, "b": 9.511, "c": 6.493}, "sites": [["Hf", "4c", 0, 0.0669, 0.25], ["Ni", "4c", 0, 0.7901, 0.25], ["Al", "8f", 0, 0.3599, 0.0499]]}}, "notes_on_the_results": {"notes": ["The relaxed crystal is itself among the listed phases, one from Alexandria.", "No lower state came from starting with parallel or opposed spins."]}, "run_times": {"relaxation_and_ground_state": ["The learned potential PET-OMat, first guess at the structure, which DFT may not use (8 atoms): 7 s on 4 vCPUs (AMD EPYC).", "r²SCAN single point, 8 runs (8 atoms): from 9 s (288 k-points, light settings) to 22 s (800 k-points) on 4 vCPUs (AMD EPYC), summing to 2.0 min.", "r²SCAN single point, 4 runs (16 atoms, spin-polarised, light settings): from 10 s (150 k-points) to 14 s (144 k-points) on 16 vCPUs (AMD EPYC), summing to 50 s.", "r²SCAN relaxation, 2 runs (8 atoms): 9 s (800 k-points, 4 steps) and 11 s (288 k-points, 6 steps) on 16 vCPUs (AMD EPYC).", "r²SCAN single point with band energies (8 atoms, 400 k-points, bands at 330 k-points): 9 s on 16 vCPUs (AMD EPYC).", "r²SCAN single point with density of states (8 atoms, 162 k-points, 1,296-point k-mesh for the density of states): 18 s on 4 vCPUs (AMD EPYC).", "r²SCAN+SOC single point with density of states (8 atoms, 162 k-points, 1,296-point k-mesh for the density of states): 29 s on 16 vCPUs (AMD EPYC).", "Together these used 39 vCPU-minutes."]}}